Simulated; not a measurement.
{"formula": "NiPSe3", "space_group": "C2/m", "property": "surface energy and band edges", "of": {"face": "(1 3 1)", "termination": "P, with Ni2Se6 at 0.58 Å beneath it as cut"}, "method": {"name": "r²SCAN+rVV10 on a slab", "program": "dft", "known_error": "Magnets with a gap are untested, and on ten faces of other crystals ionisation energies were on average 0.8 eV too low in r²SCAN and 0.4 eV off in HSE06, and up to 1.7 and 1.1 too low."}, "notes": ["Those differ slightly, which adds to the error of any difference between the runs, and can by itself fail a check.", "The slab was started in the crystal's magnetic order, and no other was tried at the face.", "The band edges are the crystal's own, and leave out the face's states in the gap.", "Layers, chains or molecules can stay where the learned potential left them, with forces under the limit, so the outer atoms' moves are unsure.", "The moments are sizes, for each element's outermost atoms, however deep those lie. Each is within a sphere whose radius is about 0.4 of its atom's shortest bond, so a change in that bond at the face changes the value by that alone.", "The cut breaks 4.9 Ni–Se (2.55 Å) and 2.4 P–Se (2.20 Å) bonds per nm², for the two new faces together.", "The slab's atoms weren't shaken in DFT, so any distortion that orders the orbitals at the face may have been missed. In our tests with a U on six faces whose ions have a choice of orbitals, shaking lowered two surface energies, by 12 and 23%.", "The slab is bare and stoichiometric. A learned potential (PET-OMat) chose its cut and starting positions, from which r²SCAN+rVV10 relaxed it, with its middle held. A reconstruction may have been missed.", "The remaining notes are on the crystal's structure and ground state.", "Without a U, the gap in r²SCAN+rVV10 of a compound with moments on an open d shell can be several times too narrow.", "r²SCAN+rVV10 can choose the wrong magnetic order, or give one to a crystal that really has none."], "caution": "Some of these results are doubtful; see the notes after them.", "values": {"surface_energy_J_per_m2": 0.52, "ionisation_energy_eV": 5.74, "electron_affinity_eV": 4.51, "gap_at_face_eV": 0.48, "filled_surface_states_above_valence_top_eV": 0.13, "empty_surface_states_below_conduction_bottom_eV": 0.61, "tensile_surface_stress_averaged_over_directions_N_per_m": 1.0, "outer_atoms_move_out_from_slab_middle_A": {"P": 0.3}, "moment_within_spheres_of_topmost_atoms_μB": {"Ni": 0.74}, "their_moment_within_spheres_in_the_crystal_μB": {"Ni": 1.32}}, "structure": {"cell": {"a": 6.132, "b": 10.626, "c": 6.886, "beta": 106.75}, "sites": [["Ni", "4g", 0, 0.167, 0], ["P", "4i", 0.4456, 0, 0.8339], ["Se", "4i", 0.2284, 0, 0.2412], ["Se", "8j", 0.2465, 0.175, 0.7594]], "relaxed_in": "r²SCAN+rVV10", "starting_structure": "a calculated one from the Materials Project", "slab": {"atoms": 140, "thickness_A": 18.3, "surface_cell": {"a": 10.46, "b": 16.19, "gamma": 76.3}}}, "ground_state": {"method": "r²SCAN+rVV10", "program": "dft", "energy_above_hull_meV_per_atom": 0, "magnetic_order": "antiferromagnetic"}, "notes_on_the_results": {"notes": ["The gap at the face isn't converged with thickness: a thinner slab's is at most 0.00 eV.", "HSE06 wasn't run on this slab, and so gives no band edges, but it gives the crystal a gap of 2.42 eV.", "The surface stress isn't converged with thickness: a thinner slab gives 0.7 N/m."]}, "run_times": {"this_property": ["The learned potential PET-OMat, first guess at the structure, which DFT may not use (20 atoms): 15 s on 4 vCPUs (AMD EPYC).", "The learned potential PET-OMat, screening and relaxations of candidate slabs, 5 runs: from 9 s (at most 96 atoms) to 5.5 min (at most 96 atoms, 13 faces) on 16 vCPUs (AMD EPYC), summing to 13 min.", "r²SCAN+rVV10 relaxation in a fixed cell, 7 runs (spin-polarised, cell with vacuum): from 32 s (40 atoms, 6 k-points, 4 steps) to 21 min (120 atoms, 8 k-points, 12 steps) on 16 vCPUs (AMD EPYC), summing to 47 min.", "r²SCAN+rVV10 single point, 9 runs (spin-polarised): from 13 s (20 atoms, 32 k-points) to 7.8 min (100 atoms, 24 k-points, cell with vacuum) on 16 vCPUs (AMD EPYC), summing to 19 min.", "r²SCAN+rVV10 single point (140 atoms, 24 k-points, spin-polarised, cell with vacuum): 7.8 min on 32 vCPUs (AMD EPYC).", "r²SCAN+rVV10 single point with band energies, 3 runs (spin-polarised): from 14 s (20 atoms, 18 k-points, bands at 1 k-point) to 7.9 min (120 atoms, 10 k-points, bands at 11 k-points, cell with vacuum) on 16 vCPUs (AMD EPYC), summing to 11 min.", "r²SCAN+rVV10 single point with band energies (140 atoms, 24 k-points, bands at 14 k-points, spin-polarised, cell with vacuum): 8.5 min on 32 vCPUs (AMD EPYC).", "HSE06 single point with band energies (20 atoms, 18 k-points, bands at 6 k-points, spin-polarised): 60 s on 16 vCPUs (AMD EPYC 9R45).", "HSE06 single point (40 atoms, 4 k-points, spin-polarised, cell with vacuum): 78 min on 16 vCPUs (AMD EPYC).", "HSE06 single point (80 atoms, 3 k-points, spin-polarised, cell with vacuum): 1.7 h on 32 vCPUs (AMD EPYC).", "r²SCAN+rVV10 single point (20 atoms, 600 k-points, spin-polarised): 1.8 h on 16 vCPUs (AMD EPYC).", "HSE06 single point, with its SCF unconverged (80 atoms, 3 k-points, spin-polarised, cell with vacuum): 23 min on 32 vCPUs (AMD EPYC).", "Together these used 151 vCPU-hours.", "These runs were for 3 cuts of its faces together."]}}